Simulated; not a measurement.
{"reaction": "[Cu(C₅H₇O₂)(H₂O)₄]⁺ + e⁻ ⇌ [Cu(C₅H₇O₂)(H₂O)] + 3 H₂O", "what": "Reduction of Cu(II) with 1 × acetylacetonate, at a net charge of +1, to Cu(I), with no proton", "ligand": {"name": "acetylacetonate", "as_a_neutral_molecule": "C₅H₈O₂", "SMILES_without_its_movable_protons,_and_with_its_donors_numbered": "CC(=[O:1])[CH-:3]C(C)=[O:2]"}, "about": "An equilibrium in water at 25 °C and infinite dilution, of the sort that decides what wet etches, cleans and polishes dissolve and keep in solution. A complex here has one central atom, and is given in its lowest form found, with whatever number of bound waters that has. Ions and ligands are crossed to fill series, so many of these species would really precipitate, polymerise or react further, or form too slowly to be seen, and none of that is considered.", "series": ["Reduction of M(II) with 1 × acetylacetonate, at a net charge of +1, to M(I), with no proton", "Reduction of Cu(II) with 1 × L, at a net charge of +1, to Cu(I), with no proton", "Reduction of Cu(II) with n × acetylacetonate, at a net charge of +2 − n, to Cu(I), with no proton", "Reduction of Cu(II) with 1 × acetylacetonate, at a net charge of q, to Cu(I), with no proton"], "method": {"solvent": "There are two models of the water, both inside a continuum. The fuller one gives each solute 12 explicit outer waters, beyond any that are bound to its centre. The other has no outer waters. The continuum has no hydrogen bonds, and hydrates small or highly charged ions too weakly, so without outer waters a reaction that neutralises charge is often too favourable by many powers of ten.", "structures": "The learned potential OrbMol-v2, with a cheap continuum and corrections from DFT, searched the number of bound waters, the donors, the protons' places, the shape and the conformation. The lowest forms were then relaxed in B3LYP-D4 by PySCF, in C-PCM water with SMD's radii, with def2-SVP on H to F, def2-TZVP on heavier atoms (less the main groups' f functions), and diffuse functions on N, chalcogens and halogens. They were ranked by their free energy in ωB97M-V, the main method, less 8 kJ/mol for each bound water, which is our estimate of its gain from outer waters. The lowest was given outer waters, as were any close second and any likely form with one or two more bound waters, which may last only among outer ones. The lowest of those was then taken, by that method and the potential's vibrations, or by DFT's own where those were in doubt. It's used in every method. The model with no outer waters uses the form from which that cluster was begun, which needn't be its own lowest. Except under its clusters, a species is described below as it is with no outer waters.", "outer_waters": "The learned potential searched about 250 arrangements of the outer waters on that form, and B3LYP-D4 relaxed the whole of the likeliest cluster in which the solute keeps its protons and ligands. Its vibrations are from one-sided differences of DFT's forces, less the potential's estimate of their anharmonic error. A solute X has the chemical potential of X(H₂O)₁₂, less that of (H₂O)₁₂ at a twelfth of the liquid's concentration. One minimum so stands for the liquid's many arrangements. Bound waters may come off as it relaxes, which leaves more than 12 outer ones, and those further ones are subtracted at water's own chemical potential. The solute's conformation isn't searched again among the waters, so it may keep an inner hydrogen bond that they would really open. A free ligand, or an ion with only water's ligands, usually has the mean of two or three independent searches. Any CCSD(T) value with outer waters is ωB97M-V's, plus what CCSD(T) changes in the reaction without them, in which each proton is for this counted as H₃O⁺ less H₂O. There is none if a species has another form among the waters.", "free_energies": "All methods share the terms for nuclear motion: a rigid rotor with B3LYP-D4's unscaled harmonic vibrations, from differences of its forces, with Grimme's free-rotor entropy for modes under about 100 cm⁻¹. Small imaginary wavenumbers, which waters' nearly free turns often give, count as real. The terms include the spin's multiplicity and the symmetry number, which for a complex and its clusters is that of its donors on the nearest ideal polyhedron, halved if it's chiral and its ligand isn't. A linear complex has the whole molecule's, if that is larger. Other forms, conformers and orbital degeneracy aren't counted. Solutes are at 1 mol/L, and water is the pure liquid.", "energies": "Final energies are single points by PySCF, in the def2-TZVPD basis with density fitting, in SMD's continuum of water at 25 °C, with SMD18's radii for Br and I and at least 2 Å for each metal. Elements past Kr have def2's scalar-relativistic core potentials, and there is no other relativity, no spin–orbit coupling and no counterpoise correction. The second continuum is C-PCM, with 1.2 times the van der Waals radii (1.32 Å for H, and at least 2.4 Å for metals) and no surface tensions. The values in a vacuum are on the same structures. There most ions with two or more negative charges don't bind their last electrons, which only the basis holds in. Open shells are unrestricted. Several fillings of the centre's open shell were tried where its levels lie close.", "water": "With outer waters, a water molecule's chemical potential is the step from (H₂O)₁₂ to (H₂O)₁₃, by the means of about 16 searches of each. Without them, it's that of one molecule in the continuum, at 55.34 mol/L.", "protons": "With outer waters, the proton's chemical potential is calculated, as the step from (H₂O)₁₂ to H⁺(H₂O)₁₂. Without them it isn't calculated: its hydration free energy is −1112.5 kJ/mol, which Tissandier and colleagues derived from measurements (as given by Kelly, Cramer and Truhlar, J. Phys. Chem. B 111, 408).", "electrons": "The electron is at the standard hydrogen electrode, with H₂ gas at 1 bar calculated in the same method.", "properties": "Charges, spins and Wiberg's bond orders are of ωB97M-V's orbitals in SMD, in intrinsic atomic orbitals that are built on the free atoms' Hartree–Fock orbitals. The frontier levels are that calculation's too, where the lowest empty one is often a diffuse state, and the dipole is about the centre of mass.", "tests": "Of 464 species that were searched again with twice the starts, 13 came out over 14 kJ/mol lower with outer waters, which is 2.5 powers of ten in a constant, and 13 as much higher. The largest fall was 25 kJ/mol. Of 925 searches of outer waters on ions that had several, 1 ended over 25 kJ/mol above their middle one, or the lower of two. Such a stray is left out, but wouldn't be noticed in a complex with a ligand, which nearly always has only one. In 189 reactions with no outer waters, ωB97M-V/def2-QZVPPD was 2.9 kJ/mol from the main method on average (4.2% of their free energies' mean size). In 189 reactions with no outer waters, ωB97M-V by Psi4 was 0.9 kJ/mol from the main method on average (1.3% of their free energies' mean size).", "runs": "The runs below include those on rival forms, whose warnings needn't apply to the forms that are used."}, "results": [{"model": "with 12 outer waters", "equation": "[Cu(C₅H₇O₂)(H₂O)₄]⁺ + e⁻ ⇌ [Cu(C₅H₇O₂)(H₂O)] + 3 H₂O", "known_error": "Against 76 potentials that were measured, or follow from measured constants, ωB97M-V's values with 12 outer waters were 0.20 V off on average (34% of their mean size), with a mean error of +0.12. The other methods' average misses were: PBE0-D3(BJ) 0.19, r²SCAN-D4 0.31, CCSD(T) 0.08 (on 12). Between like-charged cases that differ only in the ion or the ligand, the 104 changes were off by 35% of their measured mean size, and 96% of the 83 of 0.2 V or more had the right sign. Within one oxidation state, the 46 changes were off by 14% of their measured mean size, and 100% of the 35 of 0.2 V or more had the right sign. The check of ωB97M-V, whose marks were 0.3 V, 50% and 85%, was passed. For the 4 with this case's charges, the mean error was +0.19. For the 12 with this ion, the mean error was −0.09, with a standard deviation of 0.09. Too few have this ligand to give an error for those.", "scatter": "Independent searches of one solute's outer waters scatter by about 6 kJ/mol, which here is a standard deviation of about 0.08 in the value.", "standard potential against the hydrogen electrode, in V": {"ωB97M-V": -0.15, "PBE0-D3(BJ)": 0.06, "r²SCAN-D4": -0.26}, "agreement": "The 3 methods differ in sign, and span 0.32, or 213% of ωB97M-V's value. They share the structures and the model of the water, whose errors aren't in that spread."}, {"model": "with no outer waters", "equation": "[Cu(C₅H₇O₂)(H₂O)₄]⁺ + e⁻ ⇌ [Cu(C₅H₇O₂)(H₂O)] + 3 H₂O", "known_error": "Against 76 potentials that were measured, or follow from measured constants, ωB97M-V's values with no outer waters were 0.47 V off on average (83% of their mean size), with a mean error of +0.43. The other methods' average misses were: PBE0-D3(BJ) 0.36, r²SCAN-D4 0.27, LC-ωPBE-D3(BJ) 0.44, CCSD(T) 0.29 (on 12). Between like-charged cases that differ only in the ion or the ligand, the 104 changes were off by 29% of their measured mean size, and 99% of the 83 of 0.2 V or more had the right sign. Within one oxidation state, the 46 changes were off by 18% of their measured mean size, and 100% of the 35 of 0.2 V or more had the right sign. The check of ωB97M-V, whose marks were 0.3 V, 50% and 85%, was missed. For the 4 with this case's charges, the mean error was +0.48. For the 12 with this ion, the mean error was +0.38, with a standard deviation of 0.18. Too few have this ligand to give an error for those.", "standard potential against the hydrogen electrode, in V": {"ωB97M-V": 0.21, "PBE0-D3(BJ)": 0.01, "r²SCAN-D4": -0.26, "LC-ωPBE-D3(BJ)": 0.28}, "agreement": "The 4 methods differ in sign, and span 0.54, or 257% of ωB97M-V's value. They share the structures and the model of the water, whose errors aren't in that spread.", "in_another_continuum": {"ωB97M-V in C-PCM": 0.21}}], "free_energy's_parts_kJ_per_mol, with H₂ as the reductant": {"ωB97M-V energy in a vacuum": 1083.6, "ωB97M-V SMD solvation": 109.3, "the protons' cited hydration": -1112.5, "B3LYP-D4 nuclear motion, with spin and symmetry": -100.6, "total with no outer waters": -20.3, "ωB97M-V change to the model with outer waters": 34.8, "total with 12 outer waters": 14.5}, "species": [{"species": "[Cu(C₅H₇O₂)(H₂O)₄]⁺", "spin": "doublet", "spins_tried": ["doublet"], "ωB97M-V_⟨S²⟩": 0.752, "coordination_number": 6, "shape": "octahedral", "opposite_each_other": ["H₂O and H₂O", "H₂O and carbonyl O of C₅H₇O₂", "H₂O and carbonyl O of C₅H₇O₂"], "bonds_to_the_centre": [{"donor": "carbonyl O of C₅H₇O₂", "B3LYP-D4_lengths_Å": [1.937, 1.937], "ωB97M-V_bond_orders": [0.25, 0.25]}, {"donor": "H₂O", "B3LYP-D4_lengths_Å": [2.058, 2.067, 2.417, 2.419], "ωB97M-V_bond_orders": [0.15, 0.14, 0.06, 0.06]}], "ωB97M-V_charges_e": {"Cu": 1.41, "C₅H₇O₂": -0.66, "H₂O, on average": 0.06}, "ωB97M-V_spin_on_the_centre": 0.75, "most_positive_proton": {"on": "O", "ωB97M-V_charge_e": 0.437, "B3LYP-D4_bond_length_Å": 0.972}, "ωB97M-V_levels_eV": {"highest filled": -8.964, "lowest empty": -0.42}, "ωB97M-V_dipole_D": 4.35, "ωB97M-V_SMD_solvation_energy_kJ_per_mol": -265.3, "B3LYP-D4_zero_point_energy_kJ_per_mol": 544.1, "symmetry_number": 2, "searched": {"relaxations by the learned potential": 660, "constitutions ranked by DFT": 71, "forms that DFT began to relax": 11}, "other_forms": [{"form": "[Cu(C₅H₇O₂)(H₂O)₃]⁺", "spin": "doublet", "shape": "square pyramidal", "donors": {"carbonyl O of C₅H₇O₂": 2, "H₂O": 3}, "free_energy_above_it_with_no_outer_waters_kJ_per_mol": {"ωB97M-V": -3.0, "PBE0-D3(BJ)": -5.8, "r²SCAN-D4": -3.8, "LC-ωPBE-D3(BJ)": -8.0}}, {"form": "[Cu(C₅H₇O₂)(H₂O)₂]⁺", "spin": "doublet", "shape": "square planar", "donors": {"carbonyl O of C₅H₇O₂": 2, "H₂O": 2}, "free_energy_above_it_with_no_outer_waters_kJ_per_mol": {"ωB97M-V": 5.0, "PBE0-D3(BJ)": -0.6, "r²SCAN-D4": 4.4, "LC-ωPBE-D3(BJ)": -4.5}}], "B3LYP-D4_harmonic_wavenumbers_cm⁻¹": "72i 28 33 46 61 70 72 74 81 92 95 110 118 147 152 158 160 168 186 218 238 260 266 291 339 342 345 350 427 449 462 489 572 594 604 621 677 685 809 959 962 1025 1030 1037 1042 1217 1294 1354 1358 1380 1421 1422 1430 1444 1548 1574 1577 1578 1583 1592 3037 3037 3112 3112 3161 3161 3225 3741 3744 3765 3766 3815 3819 3843 3845", "B3LYP-D4_atoms_Å": "Cu 0.000 0.000 0.000; C 1.605 -0.703 -3.851; C 1.406 -0.064 -2.503; O 0.484 -0.586 -1.782; C 2.208 1.026 -2.123; C 2.123 1.712 -0.898; C 3.043 2.871 -0.627; O 1.302 1.433 0.045; H 2.400 -0.216 -4.429; H 0.659 -0.658 -4.416; H 1.850 -1.768 -3.713; H 2.954 1.370 -2.837; H 2.440 3.773 -0.434; H 3.730 3.062 -1.461; H 3.623 2.667 0.288; O -1.799 1.388 -0.830; O -0.550 0.527 1.912; O -1.437 -1.481 0.125; O 1.518 -1.632 0.936; H -1.733 1.420 -1.797; H -1.676 2.309 -0.550; H -0.327 1.450 2.121; H -1.503 0.443 2.083; H -2.302 -1.151 -0.172; H -1.238 -2.231 -0.460; H 2.377 -1.547 0.493; H 1.708 -1.445 1.868", "forms_compared_with_outer_waters": {"about": "Each is from its own search, and as DFT left it. Their free energies are by ωB97M-V and the learned potential's vibrations, and are unsure by about 10 kJ/mol. ", "forms": [{"form": "[Cu(C₅H₇O₂)(H₂O)₄]⁺", "spin": "doublet", "shape": "octahedral", "donors": {"carbonyl O of C₅H₇O₂": 2, "H₂O": 4}, "free_energy_kJ_per_mol": 0}, {"form": "[Cu(C₅H₇O₂)(H₂O)₃]⁺", "spin": "doublet", "shape": "square pyramidal", "donors": {"carbonyl O of C₅H₇O₂": 2, "H₂O": 3}, "free_energy_kJ_per_mol": 5}]}, "its_clusters_with_outer_waters": [{"hydrogen_bonds_given_to_the_outer_waters": 7, "hydrogen_bonds_taken_from_them": 5, "ωB97M-V_charge_on_them_e": 0.23, "B3LYP-D4_bonds_to_the_centre_Å": {"carbonyl O of C₅H₇O₂": [1.964, 1.964], "H₂O": [2.021, 2.044, 2.413, 2.523]}, "ωB97M-V_chemical_potential_less_that_with_no_outer_waters_kJ_per_mol": -8.8}], "the_first_cluster's_B3LYP-D4_atoms_Å": "Cu 0.000 0.000 0.000; C 1.966 -0.853 -3.694; C 1.621 -0.130 -2.421; O 0.655 -0.631 -1.741; C 2.357 1.006 -2.048; C 2.150 1.762 -0.885; C 3.001 2.972 -0.616; O 1.261 1.505 0.003; H 2.703 -0.305 -4.293; H 1.051 -1.020 -4.283; H 2.376 -1.845 -3.440; H 3.150 1.331 -2.721; H 2.353 3.863 -0.562; H 3.764 3.123 -1.388; H 3.484 2.863 0.368; O -1.733 1.510 -1.038; O -0.702 0.629 1.814; O -1.341 -1.512 -0.050; O 1.510 -1.380 1.279; H -1.520 1.803 -1.936; H -1.799 2.336 -0.494; H -0.481 1.580 1.961; H -1.679 0.526 1.981; H -2.273 -1.184 -0.076; H -1.233 -2.087 0.756; H 2.021 -1.988 0.694; H 2.171 -0.774 1.690; O 1.876 2.045 4.077; H 2.239 2.426 4.891; H 1.304 1.289 4.354; O 3.341 0.410 2.344; H 2.911 1.033 2.974; H 4.045 -0.014 2.858; O 0.405 3.127 2.004; H 0.904 2.701 1.269; H 0.922 2.915 2.815; O 2.755 -3.144 -0.437; H 3.008 -3.974 -0.006; H 1.955 -3.364 -0.975; O -3.699 -0.210 -0.283; H -3.161 0.494 -0.716; H -4.452 -0.432 -0.879; O 0.284 -0.190 4.265; H 0.012 0.001 3.336; H 0.919 -0.920 4.191; O -0.644 -2.922 2.105; H 0.187 -2.397 2.053; H -1.161 -2.536 2.850; O 0.442 -3.382 -1.921; H -0.280 -3.687 -1.352; H 0.372 -2.399 -1.902; O -3.299 0.201 2.329; H -3.626 0.053 1.405; H -3.803 0.952 2.677; O -2.169 -1.682 4.100; H -2.658 -1.065 3.514; H -1.397 -1.158 4.397; O -5.848 -0.913 -1.850; H -6.374 -0.160 -2.163; H -5.610 -1.395 -2.658; O -1.968 3.649 0.652; H -1.165 3.611 1.214; H -1.958 4.531 0.252"}, {"species": "[Cu(C₅H₇O₂)(H₂O)]", "spin": "singlet", "coordination_number": 3, "shape": "distorted T-shaped", "opposite_each_other": ["H₂O and carbonyl O of C₅H₇O₂"], "bonds_to_the_centre": [{"donor": "carbonyl O of C₅H₇O₂", "B3LYP-D4_lengths_Å": [1.943, 2.105], "ωB97M-V_bond_orders": [0.2, 0.1]}, {"donor": "H₂O", "B3LYP-D4_lengths_Å": [1.986], "ωB97M-V_bond_orders": [0.16]}], "ωB97M-V_charges_e": {"Cu": 0.74, "C₅H₇O₂": -0.83, "H₂O": 0.09}, "most_positive_proton": {"on": "O", "ωB97M-V_charge_e": 0.44, "B3LYP-D4_bond_length_Å": 0.971}, "ωB97M-V_levels_eV": {"highest filled": -8.045, "lowest empty": 0.625}, "ωB97M-V_dipole_D": 4.13, "ωB97M-V_SMD_solvation_energy_kJ_per_mol": -63.6, "B3LYP-D4_zero_point_energy_kJ_per_mol": 354.1, "symmetry_number": 1, "searched": {"relaxations by the learned potential": 660, "constitutions ranked by DFT": 53, "forms that DFT began to relax": 10}, "other_forms": [{"form": "[Cu(C₅H₇O₂)(H₂O)₂]", "spin": "singlet", "shape": "tetrahedral", "donors": {"carbonyl O of C₅H₇O₂": 2, "H₂O": 2}, "free_energy_above_it_with_no_outer_waters_kJ_per_mol": {"ωB97M-V": 12.8, "PBE0-D3(BJ)": 13.9, "r²SCAN-D4": 11.0, "LC-ωPBE-D3(BJ)": 16.1}}, {"form": "[Cu(C₅H₇O₂)(H₂O)₂]", "spin": "singlet", "shape": "T-shaped", "donors": {"C of C₅H₇O₂": 1, "H₂O": 2}, "free_energy_above_it_with_no_outer_waters_kJ_per_mol": {"ωB97M-V": 24.4, "PBE0-D3(BJ)": 21.0, "r²SCAN-D4": 22.4, "LC-ωPBE-D3(BJ)": 21.9}}], "B3LYP-D4_harmonic_wavenumbers_cm⁻¹": "23 56 61 78 96 106 142 156 168 204 252 362 396 412 432 558 572 592 668 672 804 941 950 1024 1026 1031 1036 1222 1272 1355 1359 1388 1425 1425 1429 1448 1541 1581 1596 3030 3030 3104 3105 3148 3150 3205 3752 3821", "B3LYP-D4_atoms_Å": "Cu 0.000 0.000 0.000; C 2.742 -1.909 -2.833; C 1.588 -1.667 -1.885; O 1.534 -0.515 -1.346; C 0.664 -2.720 -1.669; C -0.471 -2.712 -0.838; C -1.323 -3.957 -0.760; O -0.874 -1.731 -0.116; H 2.701 -1.170 -3.650; H 3.692 -1.746 -2.298; H 2.737 -2.920 -3.261; H 0.855 -3.646 -2.211; H -1.365 -4.305 0.286; H -0.946 -4.769 -1.395; H -2.355 -3.712 -1.060; O 0.128 1.874 0.642; H -0.288 2.063 1.499; H 1.033 2.223 0.711", "forms_compared_with_outer_waters": {"about": "Each is from its own search, and as DFT left it. Their free energies are by ωB97M-V and the learned potential's vibrations, and are unsure by about 10 kJ/mol. ", "forms": [{"form": "[Cu(C₅H₇O₂)(H₂O)]", "spin": "singlet", "shape": "trigonal planar", "donors": {"carbonyl O of C₅H₇O₂": 2, "H₂O": 1}, "free_energy_kJ_per_mol": 0}, {"form": "[Cu(C₅H₇O₂)(H₂O)₂]", "spin": "singlet", "shape": "tetrahedral", "donors": {"carbonyl O of C₅H₇O₂": 2, "H₂O": 2}, "free_energy_kJ_per_mol": 2}]}, "its_clusters_with_outer_waters": [{"hydrogen_bonds_given_to_the_outer_waters": 2, "hydrogen_bonds_taken_from_them": 5, "ωB97M-V_charge_on_them_e": -0.07, "B3LYP-D4_bonds_to_the_centre_Å": {"carbonyl O of C₅H₇O₂": [1.982, 2.083], "H₂O": [1.954]}, "ωB97M-V_chemical_potential_less_that_with_no_outer_waters_kJ_per_mol": -8.2}], "the_first_cluster's_B3LYP-D4_atoms_Å": "Cu 0.000 0.000 0.000; C 2.903 -2.277 -2.357; C 1.624 -1.902 -1.654; O 1.599 -0.745 -1.107; C 0.548 -2.815 -1.652; C -0.698 -2.664 -1.022; C -1.726 -3.756 -1.147; O -1.054 -1.649 -0.310; H 3.132 -1.517 -3.121; H 3.732 -2.261 -1.630; H 2.853 -3.267 -2.828; H 0.704 -3.748 -2.192; H -1.975 -4.137 -0.143; H -1.385 -4.587 -1.776; H -2.653 -3.333 -1.568; O -0.035 1.842 0.650; H -0.589 2.030 1.464; H 0.869 2.248 0.768; O 3.856 2.111 -3.183; H 3.779 3.075 -3.128; H 2.934 1.786 -3.353; O -2.001 -2.256 2.196; H -1.214 -2.597 2.647; H -1.696 -2.047 1.280; O 1.404 0.974 -3.457; H 0.609 1.561 -3.480; H 1.354 0.483 -2.615; O -1.696 2.369 2.645; H -2.405 2.788 2.102; H -2.096 1.518 2.936; O -3.003 -0.001 3.262; H -3.312 -0.183 4.162; H -2.600 -0.849 2.930; O -3.287 -0.034 -1.012; H -2.597 -0.677 -0.746; H -3.824 0.127 -0.203; O 2.454 2.757 0.869; H 2.586 3.620 0.449; H 2.960 2.110 0.303; O -0.810 2.597 -3.638; H -0.567 3.526 -3.767; H -1.295 2.576 -2.773; O 3.728 0.918 -0.656; H 3.874 1.362 -1.522; H 3.010 0.264 -0.840; O -4.726 0.687 1.265; H -5.634 0.384 1.415; H -4.206 0.400 2.058; O -3.712 3.276 0.923; H -3.186 3.117 0.109; H -4.216 2.439 1.035; O -2.066 2.426 -1.223; H -1.290 2.332 -0.628; H -2.491 1.530 -1.203"}], "run_times": ["a search by a learned potential (OrbMol-v2, with a cheap continuum), with single points by B3LYP-D4 in C-PCM water in PySCF, 2 runs (24 to 30 atoms): 394 to 479 s each on 16 vCPUs (AMD EPYC, Intel Xeon).", "relaxation of the likeliest forms by B3LYP-D4 in C-PCM water, in PySCF (27 atoms): 1,065 s on 16 vCPUs (Intel Xeon).", "a search by a learned potential (OrbMol-v2, with a cheap continuum), with single points and forces by B3LYP-D4 in C-PCM water in PySCF, 4 runs (24 to 30 atoms): 480 to 815 s each on 16 vCPUs (AMD EPYC).", "relaxation of the likeliest forms by B3LYP-D4 in C-PCM water, in PySCF, 3 runs (18 to 24 atoms): 146 to 629 s each on 8 vCPUs (AMD EPYC).", "a search by a learned potential (OrbMol-v2, with a cheap continuum), with single points by B3LYP-D4 in C-PCM water in PySCF (3 atoms): 18 s on 8 vCPUs (AMD EPYC).", "relaxation of the likeliest forms by B3LYP-D4 in C-PCM water, in PySCF (3 atoms): 17 s on 4 vCPUs (AMD EPYC).", "vibrations by B3LYP-D4 in C-PCM water, in PySCF, 2 runs (2 to 3 atoms): 5 to 7 s each on 4 vCPUs (AMD EPYC).", "def2-TZVPD single points in PySCF, in four functionals in SMD water, and in ωB97M-V also in C-PCM and a vacuum, 12 runs (2 to 27 atoms): 5 to 1,856 s each on 4 vCPUs (AMD EPYC, Intel Xeon).", "vibrations by B3LYP-D4 in C-PCM water, in PySCF, 6 runs (18 to 27 atoms): 216 to 1,422 s each on 16 vCPUs (AMD EPYC).", "a search of outer waters by a learned potential (OrbMol-v2, with a cheap continuum), 4 runs (54 to 63 atoms): 674 to 1,315 s each on 32 vCPUs (AMD EPYC, Intel Xeon).", "relaxation with outer waters by B3LYP-D4 in C-PCM water, in PySCF, 2 runs (60 to 63 atoms): 1,209 to 1,559 s each on 32 vCPUs (AMD EPYC).", "def2-TZVPD single points in PySCF, in three functionals in SMD water, 3 runs (57 to 63 atoms): 1,027 to 1,578 s each on 32 vCPUs (AMD EPYC, Intel Xeon).", "vibrations with outer waters by B3LYP-D4 in C-PCM water, in PySCF, 7 runs (54 to 63 atoms): 1,562 to 2,693 s each on 32 vCPUs (AMD EPYC, Intel Xeon).", "relaxation with outer waters by B3LYP-D4 in C-PCM water, in PySCF, 2 runs (54 to 57 atoms): 804 to 814 s each on 16 vCPUs (AMD EPYC, Intel Xeon).", "def2-TZVPD single points in PySCF, in three functionals in SMD water (54 atoms): 1,541 s on 16 vCPUs (Intel Xeon).", "relaxation by B3LYP-D4 in C-PCM water, in PySCF (2 atoms): 17 s on 4 vCPUs (AMD EPYC)."]}